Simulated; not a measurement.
{"formula": "K7(P6O18)(NO3)·H2O", "space_group": "P1", "property": "band gap", "method": {"name": "HSE06, without phonons or spin–orbit coupling, but for the values that name the coupling", "program": "dft"}, "notes": ["The nitrate ion also absorbs light near 4.1 eV, by an excitation within the ion, which a band gap leaves out (in water at 303 nm: Holliman et al., 2017, Sci. Rep. 7, 11105).", "Coordinates of k are in the reciprocal axes of the conventional cell."], "structure": {"cell": {"a": 6.528, "b": 9.693, "c": 9.736, "alpha": 75.78, "beta": 73.18, "gamma": 73.64}, "sites": [["K", "1a", 0, 0, 0], ["K", "1a", 0.0392, 0.605, 0.3833], ["K", "1a", 0.5325, 0.2915, 0.2764], ["K", "1a", 0.5677, 0.9016, 0.6722], ["K", "1a", 0.6001, 0.7415, 0.1142], ["K", "1a", 0.7806, 0.4559, 0.8372], ["K", "1a", 0.9422, 0.1798, 0.5723], ["P", "1a", 0.1019, 0.3104, 0.1317], ["P", "1a", 0.1059, 0.754, 0.744], ["P", "1a", 0.2102, 0.5918, 0.0165], ["P", "1a", 0.349, 0.3139, 0.651], ["P", "1a", 0.4636, 0.1523, 0.9228], ["P", "1a", 0.4681, 0.5939, 0.5358], ["N", "1a", 0.1107, 0.9456, 0.3624], ["H", "1a", 0.5111, 0.9724, 0.2898], ["H", "1a", 0.7475, 0.9447, 0.3117], ["O", "1a", 0.0385, 0.7038, 0.0924], ["O", "1a", 0.0936, 0.3362, 0.2779], ["O", "1a", 0.0982, 0.4627, 0.0163], ["O", "1a", 0.1258, 0.9073, 0.723], ["O", "1a", 0.134, 0.3806, 0.6115], ["O", "1a", 0.1745, 0.8724, 0.2633], ["O", "1a", 0.2235, 0.6891, 0.5945], ["O", "1a", 0.2382, 1.0031, 0.3915], ["O", "1a", 0.2734, 0.6533, 0.8442], ["O", "1a", 0.2939, 0.2504, 0.8229], ["O", "1a", 0.3473, 0.2165, 0.0721], ["O", "1a", 0.4222, 0.5304, 0.0616], ["O", "1a", 0.4473, 0.998, 0.9448], ["O", "1a", 0.4712, 0.439, 0.648], ["O", "1a", 0.4774, 0.5711, 0.3882], ["O", "1a", 0.5105, 0.2001, 0.5711], ["O", "1a", 0.6358, 0.6553, 0.5612], ["O", "1a", 0.6656, 0.9614, 0.2379], ["O", "1a", 0.6817, 0.1904, 0.8639], ["O", "1a", 0.8861, 0.7182, 0.8002], ["O", "1a", 0.9134, 0.9631, 0.435], ["O", "1a", 0.9356, 0.2458, 0.1094]], "relaxed_in": "r²SCAN", "starting_structure": "a measured one from the Crystallography Open Database"}, "values": {"band_gap_eV": 5.82, "gap_type": "indirect, but nearly direct", "valence_top_at": "zone-boundary point k = (0.5, 0.5, 0.5)", "conduction_bottom_at": "zone-boundary point k = (0, 0.5, 0)", "least_direct_gap_eV": 5.84, "least_direct_gap_at": "zone-boundary point k = (0.5, 0.5, 0.5)", "band_gap_with_spin_orbit_eV": 5.82}, "ground_state": {"method": "r²SCAN", "program": "dft", "energy_above_hull_meV_per_atom": 12, "band_gap_eV": 4.31, "magnetic_order": "none"}, "notes_on_the_results": {"notes": ["Spin–orbit coupling doesn't change the gap in r²SCAN on this structure, and so is taken not to change HSE06's."], "on_the_method": {"known_error": "In our tests on crystals other than halides to which it gave 4 to 6 eV, HSE06 missed 14 measured band gaps by 0.4 eV on average, nearly always too narrow, and 28 edges of absorption by as much, either way."}}, "run_times": {"this_property": ["HSE06 single point with band energies (38 atoms, 12 k-points, bands at 6 k-points): 74 s on 16 vCPUs (AMD EPYC).", "r²SCAN+SOC single point with band energies (38 atoms, 18 k-points, with a search for the band edges over many further k-points): 3.3 min on 16 vCPUs (AMD EPYC).", "Together these used 72 vCPU-minutes.", "Of these, the runs added for a study of the band edges with spin–orbit coupling (methods run: r²SCAN+SOC) used 52 vCPU-minutes.", "A calculation may also rest on runs that weren't added for it."]}}